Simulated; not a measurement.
{"formula": "NbN", "space_group": "Fm-3m", "property": "surface energy and work function", "of": {"face": "(3 3 1)", "termination": "half a plane of Nb, with N at 0.51 Å beneath it as cut"}, "method": {"name": "r²SCAN on a slab", "program": "dft", "known_error": "In our r²SCAN tests, work functions were 0.2 eV too low on average and up to 0.7 (37 faces of 16 crystals), and five elements' mean surface energies within 21% of measurement; compounds' are untested."}, "notes": ["The surface stress is rough: in our test on one face of a metal, it went from 0.8 to 1.9 N/m with the mesh and the thickness.", "The cut leaves half of one plane on each side, and a face that ends in a whole plane can have very different values.", "The cut breaks 47.2 Nb–Nb (3.12 Å) and 33.0 Nb–N (2.21 Å) bonds per nm², for the two new faces together.", "The slab is bare and stoichiometric. A learned potential (PET-OMat) chose its cut and starting positions, from which r²SCAN relaxed it, with its middle held. A reconstruction may have been missed, and no other thickness was tried.", "The remaining notes are on the crystal's structure and ground state.", "A real form can lie above another if it is made at high pressure or temperature. DFT can also misrank two forms, as r²SCAN puts rutile above anatase, and hcp Co above bcc."], "caution": "Some of these results are doubtful; see the notes after them.", "structure": {"cell": {"a": 4.411}, "sites": [["Nb", "4a", 0, 0, 0], ["N", "4b", 0.5, 0.5, 0.5]], "relaxed_in": "r²SCAN", "starting_structure": "a measured one from the Crystallography Open Database", "slab": {"atoms": 60, "thickness_A": 15.2, "surface_cell": {"a": 6.24, "b": 6.97, "gamma": 77.1}}}, "values": {"surface_energy_J_per_m2": null, "work_function_eV": 3.77, "tensile_surface_stress_averaged_over_directions_N_per_m": 0.6, "outer_atoms_move_out_from_slab_middle_A": {"Nb": -0.34}}, "measured": ["Measured on NbN (Fm-3m): work function 4.72 eV (MOCVD film, few at.% C and O)."], "ground_state": {"method": "r²SCAN", "program": "dft", "energy_above_hull_meV_per_atom": 231, "magnetic_order": "none"}, "notes_on_the_results": {"notes": ["Relaxed in a learned potential, the crystal would itself distort in this face's cell. That may have lowered the surface energy by up to 0.42 J/m², so it isn't given as a value. The slab's free planes may have distorted too, so its other values are less sure.", "Another cut of this face gives 2.07 J/m², as the mean of its two sides.", "The remaining notes are on the crystal's structure and ground state.", "The crystal lies 231 meV per atom above another structure of this formula, one built by analogy with a form of TaN, in space group P-62m.", "Another structure of this formula, one from the Materials Project in space group P-6m2, lies 225 meV per atom below the crystal."]}, "run_times": {"this_property": ["The learned potential PET-OMat, screening and relaxations of candidate slabs, 2 runs (at most 112 atoms): 38 s (7 faces) and 41 s (1 face) on 16 vCPUs (Intel Xeon).", "r²SCAN relaxation in a fixed cell, 2 runs (cell with vacuum): 3.1 min (30 atoms, 72 k-points, 6 steps) and 11 min (60 atoms, 36 k-points, 13 steps) on 16 vCPUs (AMD EPYC).", "r²SCAN single point, 4 runs: from 18 s (2 atoms, 9,360 k-points) to 95 s (60 atoms, 72 k-points, cell with vacuum) on 16 vCPUs, summing to 3.0 min.", "Together these used 4.8 vCPU-hours.", "These runs were for 2 cuts of its faces together."]}}